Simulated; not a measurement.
{"formula": "Zn4SeS3", "space_group": "P-43m", "property": "a dopant's or impurity's charge states, levels and formation energy", "of": {"defect": "Ge on Zn's site"}, "series": ["Guests on Zn's site in Zn4SeS3 (P-43m)", "Ge on Zn's site in different crystals"], "results": {"r²SCAN": {"method": {"name": "r²SCAN supercell at one k-point, searched from several starting structures in PBEsol, corrected for its size, and set against HSE06's band edges, with the energies of the states that are stable or nearly so from a larger supercell of 96 atoms", "program": "VASP 6.6.1 for the supercells and the alignment of the band edges, and our DFT code for the host's permittivities, gap in HSE06 and competing phases, with our own scripts for the search, the relaxations and the size correction", "known_error": "As it's run here, against 16 measured levels of s and p elements on a site (12 in Si or Ge), this method was 0.09 eV off on average, or 7% of the gap (34% at worst), where guessing mid-gap is 31% off. That passed our mark. It gave no value for 2 more. The tests of the method as it's run here weren't blind: the calculation, and our rules for which values count, were refined after results on those cases had been seen, though nothing was fitted to them. Formation energies were checked only for 8 interstitial 3d metals in Si, and were 0.43 eV (16%) from measured ones on average, and mostly too low.", "formation_energies": "They are VASP's, all raised by 0.03 eV, which is our DFT code's difference from it on single points at a charge of 0, each with its own elements. That is because VASP's PAW files here are lighter."}, "values": {"host_band_gap_in_HSE06_eV": 3.03, "stable_charges": [2, 1, 0], "transition_levels": [{"charges": "+2/+1", "above_valence_band_eV": 1.3, "below_conduction_band_eV": 1.73}, {"charges": "+1/0", "above_valence_band_eV": 1.43, "below_conduction_band_eV": 1.61}], "formation_energy_with_fermi_level_at_valence_band_top_eV": {"+2": -1.36, "+1": -0.06, "0": 1.37, "-1": 4.58, "-2": 7.93}, "formation_energy_with_fermi_level_in_mid_gap_eV": 1.37, "growth_for_these_energies": {"favours_the_defect": "most", "chemical_potentials_from_elements_at_0_K_eV": {"Ge": 0.0, "Zn": -1.23}, "in_equilibrium_with": ["the phases into which the crystal would decompose, in its place", "elemental Ge", "solid GeSe₂ from the Materials Project", "solid ZnSe from the Materials Project"]}, "unpaired_electrons": {"+2": 0, "+1": 1, "0": 0}, "capture_of_a_carrier": {"charge_before": 1, "captures": "electron", "zero_phonon_line_eV": 1.61, "relaxation_energy_eV": 0.55, "mean_phonon_energy_meV": 32, "huang_rhys_factor": 17.2, "classical_barrier_to_nonradiative_capture_eV": 0.5, "emission_peak_if_radiative_eV": 1.06, "emission_width_at_300_K_eV": 0.42}}, "bader_charges": {"method": "Bader's partition of r²SCAN's density in our DFT code, on VASP's structures and spins, in units of e. They are usually much smaller than formal charges.", "by_the_cell's_charge": {"+2": {"guest": 1.36, "atom_that_it_replaces": 0.93, "nearest_neighbours": [{"element": "Se", "count": 1, "mean_charge": -0.67, "in_the_perfect_crystal": -0.84}, {"element": "S", "count": 3, "mean_charge": -0.85, "in_the_perfect_crystal": -0.97}]}, "+1": {"guest": 1.01, "atom_that_it_replaces": 0.93, "nearest_neighbours": [{"element": "Se", "count": 1, "mean_charge": -0.73, "in_the_perfect_crystal": -0.84}, {"element": "S", "count": 3, "mean_charge": -0.87, "in_the_perfect_crystal": -0.97}]}, "0": {"guest": 0.84, "atom_that_it_replaces": 0.93, "nearest_neighbours": [{"element": "Se", "count": 1, "mean_charge": -0.8, "in_the_perfect_crystal": -0.84}, {"element": "S", "count": 3, "mean_charge": -0.96, "in_the_perfect_crystal": -0.97}]}}}, "second_code": {"method": "Our DFT code repeated the stable states in r²SCAN as single points on VASP's structures and spins, with its own PAW files and its own energies of the elements. It then searched each for a lower electronic state, with the spin free and the atoms held. The structures, the band edges, any change in a larger supercell and any hydrogen-like estimate are taken from the first calculation, so those aren't checked.", "levels_above_valence_band": {"(+2/+1)": {"VASP_eV": 1.3, "dft_eV": 1.33, "difference_as_percent_of_the_gap": 1.0}, "(+1/0)": {"VASP_eV": 1.43, "dft_eV": 1.44, "difference_as_percent_of_the_gap": 0.4}}, "formation_energy_from_the_elements_in_mid_gap": {"VASP_eV": 2.57, "dft_eV": 2.6, "difference_as_percent": 1.1}, "search_by_charge": {"+2": "It found no state more than 0.05 eV lower.", "+1": "It found no state more than 0.05 eV lower.", "0": "It found no state more than 0.05 eV lower."}}, "g0w0": {"method": "Our DFT code ran G₀W₀ from r²SCAN, without spin–orbit coupling, on the host's own cell, with a k-mesh of 3×3×3, and on the defect's closed shells, with the supercell's 48 sites and one k-point. A closed shell's quasiparticle gives the level with the atoms held, and our own code corrects that for the cell's size, taking its charge as a point. VASP's energy of the relaxation that follows is added where an electron leaves, and subtracted where one arrives. A level that takes several electrons at once is the mean of its steps. These levels weren't converged in the cell's size or checked against measurements, and a d or f level can depend strongly on the functional from which G₀W₀ starts.", "host's_gap_eV": 3.4, "levels": {"(+2/+1)": {"r²SCAN's_level_as_percent_of_HSE06's_gap": 43, "G₀W₀'s_level_above_its_valence_band_eV": 1.65, "as_percent_of_its_gap": 48, "steps": [{"from_charge": 2, "to_charge": 1, "G₀W₀'s_level_with_the_atoms_held_eV": 2.48, "r²SCAN's_relaxation_energy_eV": 0.84, "change_in_a_larger_supercell_eV": 0.01}]}, "(+1/0)": {"r²SCAN's_level_as_percent_of_HSE06's_gap": 47, "G₀W₀'s_level_above_its_valence_band_eV": 1.62, "as_percent_of_its_gap": 48, "steps": [{"from_charge": 0, "to_charge": 1, "G₀W₀'s_level_with_the_atoms_held_eV": 1.11, "r²SCAN's_relaxation_energy_eV": 0.54, "change_in_a_larger_supercell_eV": -0.03}]}}}}, "HSE06": {"method": {"name": "HSE06 supercell at one k-point, with the atoms relaxed from where r²SCAN left them after a search in PBEsol, and corrected for its size, with r²SCAN's changes of energy in a larger supercell of 96 atoms", "program": "Our DFT code, after the semilocal runs in VASP 6.6.1, with our own scripts for the search, the relaxations and the size correction", "known_error": "As it's run here, against 18 measured levels of s and p elements on a site (13 in Si or Ge), this method was 0.08 eV off on average, or 9% of the gap (36% at worst), and mostly too high, where guessing mid-gap is 32% off. That passed our mark. The tests of the method as it's run here weren't blind: the calculation, and our rules for which values count, were refined after results on those cases had been seen, though nothing was fitted to them."}, "values": {"host_band_gap_eV": 3.03, "stable_charges": [2, 0], "further_charges_may_be_stable": true, "transition_levels": [{"charges": "+2/0", "above_valence_band_eV": 1.46, "below_conduction_band_eV": 1.57}]}}, "DD-RSH-CAM": {"method": {"name": "DD-RSH-CAM supercell at one k-point, with the atoms relaxed from where r²SCAN left them after a search in PBEsol, and corrected for its size, with r²SCAN's changes of energy in a larger supercell of 96 atoms", "program": "Our DFT code, after the semilocal runs in VASP 6.6.1, with our own scripts for the search, the relaxations and the size correction", "known_error": "As it's run here, against 16 measured levels of s and p elements on a site (13 in Si or Ge), this method was 0.10 eV off on average, or 10% of the gap (42% at worst), and mostly too high, where guessing mid-gap is 31% off. That passed our mark. It gave no value for 2 more. The tests of the method as it's run here weren't blind: the calculation, and our rules for which values count, were refined after results on those cases had been seen, though nothing was fitted to them."}, "values": {"host_band_gap_eV": 3.71, "stable_charges": [2, 0, -1], "further_charges_may_be_stable": true, "transition_levels": [{"charges": "+2/0", "above_valence_band_eV": 1.96, "below_conduction_band_eV": 1.75}, {"charges": "0/-1", "above_valence_band_eV": 3.7, "below_conduction_band_eV": 0.01}]}}}, "agreement": "The functionals r²SCAN, HSE06 and DD-RSH-CAM agree that this defect can turn positive (a donor level), but not on whether it can also turn negative (an acceptor level): in r²SCAN it is stable at a charge of +2, +1 and 0; in HSE06 at +2 and 0; in DD-RSH-CAM at +2, 0 and −1. A level counts here however deep it is, and needn't dope the crystal. Further charges may be stable in HSE06 and DD-RSH-CAM. The one level that can be compared is (+2/0): HSE06 and DD-RSH-CAM put it 48% and 53% of the way up their gaps, and differ by 5% of the gap. These results aren't independent: the hybrids start from r²SCAN's structures and spins, or from each other's, and try no other charge, and r²SCAN takes HSE06's band edges.", "formation_energy_from_the_elements_in_mid_gap": {"about": "The guest comes from its element at 0 K, and any atom that it replaces returns to its own, so no compound limits their chemical potentials. The Fermi level is in the middle of HSE06's gap, and each method has its own lowest charge there. The elements have r²SCAN's structures and magnetic orders in each method, but for weak moments and moves worth under 0.05 eV, and any change that r²SCAN found in a larger supercell is added in each. Unless it's noted otherwise, the r²SCAN and rev-vdW-DF2 values are VASP's, shifted by our DFT code's difference from it on single points in r²SCAN. The HSE06 value comes from the same code and supercells as its levels, with no dispersion forces. The rev-vdW-DF2 value comes from single points in VASP on r²SCAN's structures and spins, at each charge within 0.5 eV of the lowest in r²SCAN. HSE06's and rev-vdW-DF2's formation energies haven't been checked against measurements.", "r²SCAN": {"program": "VASP, shifted towards our DFT code", "charge": 0, "energy_eV": 2.6}, "HSE06": {"program": "our DFT code", "charge": 0, "energy_eV": 2.69, "by_charge_with_fermi_level_at_valence_band_top_eV": {"+2": -0.24, "0": 2.69}}, "rev-vdW-DF2": {"program": "VASP, shifted towards our DFT code", "charge": 0, "energy_eV": 2.07}, "agreement": {"on_the_sign": "they agree", "spread_eV": 0.62, "spread_as_percent_of_the_mean_size": 25}}, "explaining_quantities": {"about": "These are for the first supercell, and the charges that came out stable, except those whose energy is only an estimate. Each functional relaxes from the last one's structure, and stops once it's predicted to gain under 8 meV more (16 in r²SCAN, after its first step), so distances may be a few hundredths of an Å off its own minimum, or still the last one's. One k-point can split bonds that should be equal, by as much as 6% for a soft centre in a narrow gap, and so a splitting of that size doesn't show a real distortion. A guest's move off its site may be false too. Orbitals are Kohn–Sham ones at the supercell's one k-point, which misses the band edges, and count from that functional's own valence-band top with no correction for the cell's charge, so they aren't transition levels. The nearest atoms needn't all be bonded.", "host_band_edges_on_r²SCAN's_structure_with_the_mean_potentials_aligned": {"r²SCAN": {"valence_band_top_eV": 0.0, "conduction_band_bottom_eV": 2.4}, "HSE06": {"valence_band_top_eV": -0.42, "conduction_band_bottom_eV": 2.62}}, "host_static_permittivity_in_r²SCAN_principal_values": [8.8, 8.8, 8.8], "r²SCAN": {"moments_and_shares": "within VASP's atomic spheres", "nearest_atoms_of_the_replaced_atom_Å": {"S": [2.34, 2.34, 2.34], "Se": [2.42]}, "by_charge": {"+2": {"nearest_atoms_Å": {"S": [2.26, 2.26, 2.26], "Se": [2.35]}, "guest_off_its_site_Å": 0.05, "largest_move_of_a_host_atom_Å": 0.11, "the_cell's_moment_μB": 0, "highest_filled_orbital": {"eV": -0.6, "percent_on_the_guest": 0}, "lowest_empty_orbital": {"eV": 1.94, "percent_on_the_guest": 32}}, "+1": {"no_atom_moved_in_this_functional": true, "nearest_atoms_Å": {"S": [2.45, 2.45, 2.45], "Se": [2.5]}, "guest_off_its_site_Å": 0.03, "largest_move_of_a_host_atom_Å": 0.12, "the_cell's_moment_μB": 1, "moment_on_the_guest_μB": 0.18, "highest_filled_orbital": {"eV": 0.91, "percent_on_the_guest": 27}, "lowest_empty_orbital": {"eV": 1.49, "percent_on_the_guest": 28}}, "0": {"no_atom_moved_in_this_functional": true, "nearest_atoms_Å": {"S": [2.57, 2.57, 2.59], "Se": [2.61]}, "guest_off_its_site_Å": 0.27, "largest_move_of_a_host_atom_Å": 0.33, "the_cell's_moment_μB": 0, "highest_filled_orbital": {"eV": 0.93, "percent_on_the_guest": 24}, "lowest_empty_orbital": {"eV": 3.18, "percent_on_the_guest": 37}}}}, "HSE06": {"moments_and_shares": "Hirshfeld's and Voronoi's, in our DFT code", "nearest_atoms_of_the_replaced_atom_Å": {"S": [2.34, 2.34, 2.34], "Se": [2.42]}, "by_charge": {"+2": {"nearest_atoms_Å": {"S": [2.25, 2.26, 2.26], "Se": [2.37]}, "guest_off_its_site_Å": 0.04, "largest_move_of_a_host_atom_Å": 0.1, "the_cell's_moment_μB": 0, "highest_filled_orbital": {"eV": -0.63, "percent_on_the_guest": 0}, "lowest_empty_orbital": {"eV": 2.69, "percent_on_the_guest": 23}}, "0": {"nearest_atoms_Å": {"S": [2.55, 2.55, 2.58], "Se": [2.56]}, "guest_off_its_site_Å": 0.27, "largest_move_of_a_host_atom_Å": 0.32, "the_cell's_moment_μB": 0, "highest_filled_orbital": {"eV": 1.15, "percent_on_the_guest": 21}, "lowest_empty_orbital": {"eV": 3.88, "percent_on_the_guest": 28}}}}, "DD-RSH-CAM": {"moments_and_shares": "Hirshfeld's and Voronoi's, in our DFT code", "nearest_atoms_of_the_replaced_atom_Å": {"S": [2.34, 2.34, 2.34], "Se": [2.42]}, "by_charge": {"+2": {"nearest_atoms_Å": {"S": [2.23, 2.23, 2.24], "Se": [2.34]}, "guest_off_its_site_Å": 0.05, "largest_move_of_a_host_atom_Å": 0.13, "the_cell's_moment_μB": 0, "highest_filled_orbital": {"eV": -0.61, "percent_on_the_guest": 0}, "lowest_empty_orbital": {"eV": 3.51, "percent_on_the_guest": 22}}, "0": {"nearest_atoms_Å": {"S": [2.53, 2.54, 2.57], "Se": [2.57]}, "guest_off_its_site_Å": 0.36, "largest_move_of_a_host_atom_Å": 0.34, "the_cell's_moment_μB": 0, "highest_filled_orbital": {"eV": 1.3, "percent_on_the_guest": 22}, "lowest_empty_orbital": {"eV": 4.41, "percent_on_the_guest": 29}}, "-1": {"nearest_atoms_Å": {"S": [2.53, 2.53, 2.56], "Zn": [2.96, 3.15, 3.16], "Se": [3.01]}, "guest_off_its_site_Å": 0.81, "largest_move_of_a_host_atom_Å": 0.4, "the_cell's_moment_μB": 1, "moment_on_the_guest_μB": 0.43, "highest_filled_orbital": {"eV": 2.75, "percent_on_the_guest": 39}, "lowest_empty_orbital": {"eV": 4.39, "percent_on_the_guest": 32}}}}}, "structure": {"host": {"relaxed_in": "r²SCAN", "relaxed_by": "our DFT code", "cell": {"a": 5.459}, "sites": [["Zn", "4e", 0.2564, 0.2564, 0.2564], ["Se", "1a", 0, 0, 0], ["S", "3c", 0, 0.5, 0.5]], "starting_structure": "an ordered model of a disordered alloy, made by putting other elements into a structure from the Materials Project or the Crystallography Open Database and relaxing it with the learned potential PET-OMat"}, "defect_in_r²SCAN": {"supercell_vectors_Å": [[-5.459, -5.459, 5.459], [-5.459, 5.459, 5.459], [-5.459, 0.0, -10.918]], "the_16_nearest_atoms_from_the_guest_by_charge_Å": {"+2": [["S", 1.31, -1.31, 1.3], ["S", -1.32, 1.3, 1.3], ["S", 1.31, 1.31, -1.31], ["Se", -1.36, -1.35, -1.36], ["Zn", 0.1, 2.71, 2.71], ["Zn", 2.73, 0.12, 2.72], ["Zn", 2.72, 2.73, 0.11], ["Zn", -0.05, 2.71, -2.8], ["Zn", 2.7, -0.04, -2.82], ["Zn", -2.81, 2.72, -0.06], ["Zn", 2.73, -2.8, -0.04], ["Zn", -0.03, -2.81, 2.73], ["Zn", -2.82, -0.04, 2.71], ["Zn", -2.83, -2.8, 0.08], ["Zn", 0.07, -2.81, -2.83], ["Zn", -2.83, 0.1, -2.83]], "+1": [["S", 1.36, 1.38, -1.49], ["S", -1.49, 1.38, 1.36], ["S", 1.38, -1.5, 1.37], ["Se", -1.45, -1.44, -1.45], ["Zn", 0.01, 2.68, 2.67], ["Zn", 2.68, 2.68, 0.01], ["Zn", 2.68, 0.01, 2.67], ["Zn", 2.67, -0.04, -2.86], ["Zn", -2.86, -0.04, 2.67], ["Zn", -0.06, 2.68, -2.87], ["Zn", -2.87, 2.68, -0.06], ["Zn", -0.03, -2.87, 2.69], ["Zn", 2.69, -2.87, -0.04], ["Zn", 0.01, -2.84, -2.85], ["Zn", -2.85, -2.84, 0.02], ["Zn", -2.85, 0.03, -2.85]], "0": [["S", -1.78, 1.34, 1.28], ["S", 1.28, 1.35, -1.78], ["S", 1.32, -1.79, 1.32], ["Se", -1.52, -1.49, -1.52], ["Zn", 2.52, -0.19, 2.52], ["Zn", -0.2, 2.54, 2.52], ["Zn", 2.52, 2.54, -0.19], ["Zn", 2.53, -0.14, -3.01], ["Zn", -3.02, -0.15, 2.53], ["Zn", 2.56, -3.04, -0.16], ["Zn", -0.16, -3.04, 2.57], ["Zn", -0.2, 2.58, -3.05], ["Zn", -3.06, 2.58, -0.18], ["Zn", -0.15, -2.92, -2.94], ["Zn", -2.94, -2.92, -0.15], ["Zn", -2.96, -0.13, -2.95]]}}}, "notes": {"on all the methods": ["Charges from +2 to −4 were calculated, in a supercell of 48 atoms whose images lie 9.5 Å apart. There, at one mean-value k-point, away from Γ, VASP relaxed 72 defect structures with PBEsol, and then, with r²SCAN, the best at each charge that the defect held. A relaxation stops, often at its first step in the second functional, once it is predicted to gain under 4 meV more in the first or 8 meV in the second (16 after its first step), and that gain is counted. One that runs out of steps may have up to 50 meV left. The size correction (after Kumagai and Oba) uses a static permittivity of 8.8. Of the structures in PBEsol, 36 began from random distortions, at charges of +2, +1, 0, −1 and −2. Where PBEsol left other forms near the best there, the lowest few were relaxed in r²SCAN too. Last, eight in PBEsol began from the best structure of a nearby charge. That stage found no clearly lower state that is counted.", "At a charge of −4 at least one starting structure didn't settle, or moved atoms too far out for this cell, and is left out.", "Only the nearest neighbours are listed, so longer bonds may be left out.", "Every value leaves out spin–orbit coupling, which in r²SCAN narrows the host's gap by 0.05 eV (2%).", "The host was relaxed with its symmetry kept. On a coarser k-mesh that both codes took, VASP's gap with the supercell's PAW files differs from our DFT code's in HSE06 by −0.020 eV (−0.7%), and in DD-RSH-CAM by −0.018 eV (−0.5%).", "DD-RSH-CAM's share of exact exchange comes from the electronic permittivity in r²SCAN, and wasn't made self-consistent. Fitted to the screening in the random-phase approximation on r²SCAN's bands, its inverse range is 1.28 Å⁻¹.", "The search can still miss a lower structure. In 91 settled defects of a random sample, twelve further random starting structures at each charge that they held lowered the least energy at some Fermi level by over 0.1 eV in 11, in r²SCAN's first supercell. The median of those falls was 0.4 eV (17% of the gap), and the largest 1.9 eV. Counting unstable charges too, 27 of 424 states fell by over 0.1 eV. This record's values include no such further random structures.", "To scale any error here, 0.1 eV is 3.3% of this crystal's gap in HSE06. The tests and other runs of ours that the methods' notes cite mostly used earlier builds of the programs."], "on r²SCAN": ["Aligned by the mean electrostatic potential, HSE06's valence-band top lies 0.42 eV below r²SCAN's, and its conduction-band bottom 0.22 eV above r²SCAN's, whose gap is 2.40 eV with the supercell's settings. Unless it is said below, a deep level stays put while those edges move, so its depth changes by that edge's shift.", "With r²SCAN, VASP also relaxed the states that are stable or nearly so in a larger supercell, of 96 atoms whose images lie 13.4 Å apart, and corrected them likewise. That changed their energies by −0.04 eV at +2, −0.04 eV at +1, −0.07 eV at 0 and −0.06 eV at −1. The results include those changes, while the structures and the relaxation that follows a capture are the first cell's. Any other charge takes the change of the nearest one that was repeated. Counting from the valence-band top, the first cell alone gave (+2/+1) at 1.30 eV; (+1/0) at 1.46 eV.", "No negative state was found to be stable in the gap (though the crossing (0/−1) lies only 0.17 eV inside the conduction band).", "At a charge of +2, it has 3 S at 2.26 Å and 1 Se at 2.35 Å, where Zn had 3 S at 2.34 Å and 1 Se at 2.42 Å. At a charge of +1, with one unpaired electron and 90% of the atoms' spin on one Ge, three S and one Se, it has 3 S at 2.45 Å and 1 Se at 2.50 Å, where Zn had 3 S at 2.34 Å and 1 Se at 2.42 Å. At a charge of 0, it has 3 S at 2.58 Å and 1 Se at 2.61 Å, where Zn had 3 S at 2.34 Å and 1 Se at 2.42 Å, and lies 0.3 Å off the site.", "At a charge of −2 it or the atoms near it can rearrange, but the best such structure that was found misses being stable by 0.49 eV where it comes nearest: it has 2 Zn at 2.51 to 2.97 Å and 3 S at 2.59 to 2.65 Å, where Zn had 3 S at 2.34 Å and 1 Se at 2.42 Å (of which 1 Se is now 3.08 Å away), and lies 0.6 Å off the site, and one Zn atom has moved 0.9 Å towards the defect's site.", "These energies put the crystal 8 meV per atom above its competing phases of other formulas, which is within the functional's error, so it is taken as level with them, which narrows the chemical potentials' range or fixes them.", "At a charge of +1 the defect can capture an electron from the conduction-band bottom, which frees 1.61 eV. The atoms then move, by 3.6 amu^½ Å in mass-weighted distance, and give 0.55 eV to phonons, so the emission peaks at 1.06 eV. Of that relaxation, 0.12 eV is the correction for the cell's size, mostly for the ions' polarisation beyond it. The motion and its forces are only those within the cell. By the forces that set off that motion, the phonons' mean energy is 32 meV, and so the Huang–Rhys factor is 17. That makes the band 0.31 eV wide at half its height in the cold, and 0.42 eV at 300 K. The two states' parabolas cross 0.50 eV up, which is the classical barrier to capture without light. Any error in HSE06's gap passes into these energies. Stiff modes rule the phonons' mean energy, so the Huang–Rhys factor is a lower bound. In our tests of an earlier version of this method in GaN, emission peaks were 0.15 to 0.9 eV too low, or 4 to 26% of its gap.", "With the Fermi level at the valence-band top, the formation energy is 12.14 eV at a charge of −3 and 15.76 eV at −4. By these runs those charges are never stable, and in a larger cell the defect may not keep them.", "With the Fermi level less than 0.68 eV above the valence-band top its energy is below zero, so it would form until it had pushed the Fermi level back.", "The charge +1 is stable by only 0.06 eV, which is within this method's error, so it may not be stable at all. HSE06 often makes so wide a gap too narrow, by a few tenths of an eV or, in the widest, by over 2 eV, so levels may lie further from one edge or both than is given, and one just inside the true gap may be missed. The edges' error also passes into the formation energies of charged states, and of those with a shallow or localised carrier.", "The chemical potentials rest on energies at 0 K in r²SCAN, by our DFT code, of the elements, the host and any competing phases, each relaxed within its symmetry and searched for lower magnetic states in small cells. Those phases were picked from lists of known and predicted crystals by earlier calculations and learned potentials' estimates, so one may have been missed. Unmeasured cells that seem to be only the host with a little of the guest weren't counted."], "on HSE06": ["Our DFT code then relaxed the perfect cell and seven of the defect's structures in HSE06, on the same lattice. The perfect cell's atoms hardly moved. The valence-band top and the gap of 3.03 eV are HSE06's by our DFT code for the crystal's own cell, whose atoms were relaxed likewise, but on a k-mesh and with its symmetry kept. That hardly changed the gap.", "At each structure's end our DFT code searched for a lower electronic state, with the net spin free. The atoms were held in that search, so it can miss a state that is lower only once they have moved. For the states that count it found none more than 0.03 eV lower.", "With r²SCAN, VASP also relaxed the states that are stable or nearly so in a larger supercell, of 96 atoms whose images lie 13.4 Å apart, and corrected them likewise. That changed their energies by −0.04 eV at +2, −0.04 eV at +1, −0.07 eV at 0 and −0.06 eV at −1. HSE06 wasn't run in that cell, and its energies at those charges are given the same changes. Any other charge takes the change of the nearest one that was repeated.", "As the Fermi level rises through the gap, the defect's charge goes from +2 to 0. (+2/0) lies 1.46 eV above the valence-band top and 1.57 eV below the conduction-band bottom. It takes more than one electron at once, but there the charge +1 lies 0.01 eV higher, so near that a negative U isn't shown. No negative state was found to be stable in the gap (though the crossing (0/−1) lies only 0.24 eV inside the conduction band).", "Counting from the valence-band top, the study from r²SCAN's energies, in the same gap, has (+2/+1) at 1.30 eV; (+1/0) at 1.42 eV.", "At a charge of +2, it has 3 S at 2.26 Å and 1 Se at 2.37 Å, where Zn had 3 S at 2.34 Å and 1 Se at 2.42 Å. At a charge of 0, it has 3 S at 2.55 to 2.58 Å and 1 Se at 2.56 Å, where Zn had 3 S at 2.34 Å and 1 Se at 2.42 Å, and lies 0.3 Å off the site.", "At a charge of −2 it can rearrange, but the best such structure that was found misses being stable by 0.64 eV where it comes nearest: it has 2 Zn at 2.55 to 2.97 Å, 3 S at 2.58 to 2.64 Å and 1 Se at 3.05 Å, where Zn had 3 S at 2.34 Å and 1 Se at 2.42 Å, and lies 0.6 Å off the site, and one Zn atom has moved 0.9 Å towards the defect's site.", "The defect's own relaxation in HSE06 gained 0.00 eV at +2, 0.02 eV at +1, 0.01 eV at 0, 0.01 eV at −1, 0.02 eV at −2, 0.02 eV at −3 and 0.03 eV at −4.", "The following capture's numbers are only for information, and aren't settled, since one of its two states isn't counted as stable. At a charge of +2 the defect can capture an electron from the conduction-band bottom, which frees 1.56 eV. The atoms then move, by 2.7 amu^½ Å in mass-weighted distance, and give 0.76 eV to phonons, so the emission peaks at 0.81 eV. Of that relaxation, 0.11 eV is the correction for the cell's size, mostly for the ions' polarisation beyond it. The motion and its forces are only those within the cell. By the forces that set off that motion, the phonons' mean energy is 37 meV, and so the Huang–Rhys factor is 21. That makes the band 0.39 eV wide at half its height in the cold, and 0.50 eV at 300 K. The two states' parabolas cross 0.21 eV up, which is the classical barrier to capture without light. Any error in HSE06's gap passes into these energies. This capture is at the level (+2/+1), 1.47 eV above the valence-band top and 1.56 eV below the conduction-band bottom. That isn't among the levels above, since the state at a charge of +1 misses being stable by 0.01 eV where it comes nearest. In that state, with one unpaired electron and 83% of the atoms' spin on one Ge, three S and one Se, it has 3 S at 2.42 Å and 1 Se at 2.48 Å, where Zn had 3 S at 2.34 Å and 1 Se at 2.42 Å.", "HSE06 often makes so wide a gap too narrow, by a few tenths of an eV or, in the widest, by over 2 eV, so levels may lie further from one edge or both than is given, and one just inside the true gap may be missed."], "on DD-RSH-CAM": ["Our DFT code then relaxed the perfect cell and seven of the defect's structures in DD-RSH-CAM, on the same lattice. The perfect cell's atoms hardly moved. The valence-band top and the gap of 3.71 eV are DD-RSH-CAM's by our DFT code for the crystal's own cell, whose atoms were relaxed likewise, but on a k-mesh and with its symmetry kept. That widened the gap by 0.01 eV. DD-RSH-CAM's share of exact exchange falls from 100% at short range to 18% at long range, which is the inverse of the crystal's electronic permittivity, and is half way between at 0.4 Å.", "At each structure's end our DFT code searched for a lower electronic state, with the net spin free. The atoms were held in that search, so it can miss a state that is lower only once they have moved. For the states that count it found none more than 0.03 eV lower.", "With r²SCAN, VASP also relaxed the states that are stable or nearly so in a larger supercell, of 96 atoms whose images lie 13.4 Å apart, and corrected them likewise. That changed their energies by −0.04 eV at +2, −0.04 eV at +1, −0.07 eV at 0 and −0.06 eV at −1. DD-RSH-CAM wasn't run in that cell, and its energies at those charges are given the same changes. Any other charge takes the change of the nearest one that was repeated.", "As the Fermi level rises through the gap, the defect's charge goes from +2 to 0, then −1. (+2/0) lies 1.96 eV above the valence-band top and 1.75 eV below the conduction-band bottom. It takes more than one electron at once, but there the charge +1 lies 0.03 eV higher, so near that a negative U isn't shown. (0/−1) lies 3.70 eV above the valence-band top and 0.01 eV below the conduction-band bottom.", "Counting from the valence-band top, the study from r²SCAN's energies, in HSE06's gap of 3.0 eV, has (+2/+1) at 1.30 eV; (+1/0) at 1.42 eV. That puts (+2/+1) 1.73 eV and (+1/0) 1.61 eV below HSE06's conduction-band bottom.", "At a charge of +2, it has 3 S at 2.23 Å and 1 Se at 2.34 Å, where Zn had 3 S at 2.34 Å and 1 Se at 2.42 Å. At a charge of 0, it has 3 S at 2.53 to 2.57 Å and 1 Se at 2.57 Å, where Zn had 3 S at 2.34 Å and 1 Se at 2.42 Å, and lies 0.4 Å off the site. At a charge of −1, with one unpaired electron and 43% of the atoms' spin on one Ge, it has 3 S at 2.53 to 2.56 Å, 1 Zn at 2.96 Å and 1 Se at 3.01 Å, where Zn had 3 S at 2.34 Å and 1 Se at 2.42 Å, and lies 0.8 Å off the site.", "At a charge of −2 it can rearrange, but the best such structure that was found misses being stable by 0.25 eV where it comes nearest: it has 3 S at 2.56 to 2.64 Å, 2 Zn at 2.59 to 2.96 Å and 1 Se at 3.04 Å, where Zn had 3 S at 2.34 Å and 1 Se at 2.42 Å, and lies 0.6 Å off the site, and one Zn atom has moved 0.8 Å towards the defect's site.", "The defect's own relaxation in DD-RSH-CAM gained 0.01 eV at +2, 0.04 eV at +1, 0.04 eV at 0, 0.02 eV at −1, 0.07 eV at −2, 0.08 eV at −3 and 0.09 eV at −4.", "The following capture's numbers are only for information, and aren't settled, since one of its two states isn't counted as stable. At a charge of 0 the defect can capture a hole from the valence-band top, which frees 1.93 eV. The atoms then move, by 4.4 amu^½ Å in mass-weighted distance, and give 0.66 eV to phonons, so the emission peaks at 1.26 eV. Of that relaxation, 0.11 eV is the correction for the cell's size, mostly for the ions' polarisation beyond it. The motion and its forces are only those within the cell. By the forces that set off that motion, the phonons' mean energy is 30 meV, and so the Huang–Rhys factor is 22. That makes the band 0.33 eV wide at half its height in the cold, and 0.46 eV at 300 K. The two states' parabolas cross 0.60 eV up, which is the classical barrier to capture without light. Any error in DD-RSH-CAM's gap passes into these energies. This capture is at the level (+1/0), 1.93 eV above the valence-band top and 1.78 eV below the conduction-band bottom. That isn't among the levels above, since the state at a charge of +1 misses being stable by 0.03 eV where it comes nearest. In that state, with one unpaired electron and 83% of the atoms' spin on one Ge, three S and one Se, it has 3 S at 2.40 Å and 1 Se at 2.47 Å, where Zn had 3 S at 2.34 Å and 1 Se at 2.42 Å.", "The level (0/−1) lies so near the conduction-band bottom that the charge −1 may not be stable."]}, "run_times": ["HSE06 single point, with a search for lower states, in our DFT code, 2 runs (48 atoms): 111 to 363 s each on 8 vCPUs (AMD EPYC, Intel Xeon).", "HSE06 relaxation, with a search for lower states, in our DFT code, 8 runs (48 atoms): 55 to 502 s each on 8 vCPUs (AMD EPYC, Intel Xeon).", "HSE06 band edges of the host in our DFT code (8 atoms): 5 s on 16 vCPUs (AMD EPYC).", "HSE06 relaxation of the host's own cell in our DFT code (8 atoms): 12 s on 8 vCPUs (AMD EPYC).", "HSE06 band edges of the host in our DFT code (8 atoms): 9 s on 8 vCPUs (AMD EPYC).", "DD-RSH-CAM single point, with a search for lower states, in our DFT code, 2 runs (48 atoms): 128 to 199 s each on 8 vCPUs (AMD EPYC, Intel Xeon).", "DD-RSH-CAM relaxation, with a search for lower states, in our DFT code, 8 runs (48 atoms): 63 to 453 s each on 8 vCPUs (AMD EPYC, Intel Xeon).", "DD-RSH-CAM band edges of the host in our DFT code (8 atoms): 8 s on 16 vCPUs (AMD EPYC).", "DD-RSH-CAM relaxation of the host's own cell in our DFT code (8 atoms): 11 s on 8 vCPUs (AMD EPYC).", "DD-RSH-CAM band edges of the host in our DFT code (8 atoms): 12 s on 8 vCPUs (AMD EPYC).", "HSE06 single point of a reference in our DFT code, 2 runs (2 atoms): 15 to 16 s each on 8 vCPUs (AMD EPYC).", "r²SCAN single point, with a search for lower states, in our DFT code, 4 runs (48 atoms): 29 to 247 s each on 8 vCPUs (AMD EPYC, Intel Xeon).", "r²SCAN single point of a reference in our DFT code, 2 runs (2 atoms): 3 to 4 s each on 8 vCPUs (AMD EPYC).", "G₀W₀ of the host in our DFT code (8 atoms): 8 s on 16 vCPUs (AMD EPYC).", "G₀W₀ of a doped supercell in our DFT code, 2 runs (48 atoms): 125 to 255 s each on 16 vCPUs (AMD EPYC, Intel Xeon)."]}